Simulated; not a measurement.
{"property": "binding of a point defect to a dislocation", "host": "AlAs", "host_structure": "zinc-blende", "dislocation": "30° Shockley partial", "burgers_vector": "1/6⟨112⟩, 2.32 Å long", "line": "⟨110⟩", "glide_plane": "{111}", "core": "As core", "form": "glide set, with its core atoms paired along the line", "defect": "Sb in place of As", "series": ["Substitutes for As, and its vacancy, at the 30° Shockley partial (As core) in AlAs, by defect", "Sb in place of As at the dislocations of AlAs, by dislocation"], "definition": "The defect's energy in the perfect crystal less that at its best place found at the core, each over the same cell without it, so that a positive value means attraction. The defect is defined by the atoms added and removed, and may take any shape. The main value has the Fermi level at the middle of each method's own gap, and on each side the charge that HSE06 makes stable there, among those found. The cores' own bands keep their filling.", "cell": "A periodic cell of 576 atoms, 16.1 Å long along the line, has two straight dislocations of opposite sign, joined by a ribbon of intrinsic stacking fault. Each lies 19 Å from the nearest other, and the cell was strained to cancel its mean stress, except along the line. The two cores are chemically unlike, and can carry opposite charges, which shifts each one's electrostatic potential. One dislocation takes the defect.", "method": "Plane-wave PAW DFT in our DFT code, at 0 K, with no vibrations or spin–orbit coupling. Every run has a cutoff of 330 eV (the middle of its fade, and below the program's default for many elements), with our DFT code's larger frozen core for As, and Gaussian smearing of 0.01 eV. r²SCAN relaxed the structures, at its own lattice. The values in HSE06 and a dielectric-dependent r²SCAN hybrid (12.1% exact exchange, which is 1/ε∞ in r²SCAN) are single points on those. Each supercell's energy follows our DFT code's search for lower electronic states, magnetic ones included. The reference is a perfect supercell of 576 atoms with the same length along the line. Forces are under 0.02 eV/Å, at the k-point (¼, ¼, ¼). Charged cells have Kumagai and Oba's correction, with r²SCAN's static permittivity (a mean of 10.3), and the two cells are aligned by the potential at the atoms farthest from the cores. A charge counts only where our own test finds its carriers bound to the defect, and not spread through the cell or along a core. A carrier that only a hybrid's own relaxation would trap is missed.", "search": "At the core the learned potential PET-MAD made 62 relaxations, from unlike sites and from random leaps. At each charge of the main search another learned potential relaxed 42 starts. DFT relaxed 15 structures: the lowest of those and some sites picked for their strain or bonding, and at other charges its own lowest and some with a bond opened. The perfect crystal was searched likewise, with 3 in DFT.", "known_errors": "This kind of calculation missed its small check against measurements. In Si, r²SCAN binds neutral O 44% and neutral B 90% more strongly than measured, and neutral Au 53% more weakly, though measurements average over sites. A weaker check of sites, mostly against images of nitride alloys, passed with 9 of 10: in eight cases in GaN, AlN and diamond (four from one experiment) r²SCAN puts the solute on the observed side of the core, as its size alone would, and in GaN it picks the dislocation that gathers more Al, but not the one that gathers more Mg. Binding energies in other hosts, and the charge levels, are unchecked. In 15 repeats, a cell with 1.8 times the atoms changed r²SCAN's binding by 0.025 eV (3%) on average, and by up to 0.08 eV (20%) for a charged dopant in GaAs. In 5, a longer line changed it by 0.016 eV (1%) on average. In 29 random cases, two searches from different seeds, one twice as wide and neither with exchanges of atoms, gave main values within 0.05 eV in 25. For a vacancy and an interstitial in SiC they differed by 0.6 and 0.7 eV (19 and 66%). In 6 cases the energy at some charge differed by over 0.1 eV, so the other charges and the levels are less sure. On 67 bindings in 14 semiconductors, r²SCAN in VASP differed by 0.024 eV (2%) on average, and at most by 0.18 eV (43%), for Cu in InP. That leaves out five in which VASP ended in another spin state, and those in which it gave no value. In 58 tests of r²SCAN, PBEsol and RPBE on small cells, these settings gave forces within 0.5% of those at 600 eV with the default cores.", "charge": {"at_the_core": 0, "in_the_perfect_crystal": 0}, "binding_energy_eV": {"r²SCAN": 0.37, "HSE06": 0.35, "dielectric-dependent r²SCAN hybrid": 0.37}, "agreement": "All find attraction. They span 0.02 eV, or 6% of their mean size.", "by_charge": {"+2": {"r²SCAN at the core": "changes the other dislocation's bonds, probably by passing carriers to it", "r²SCAN in the perfect crystal": "leaves holes in a band"}, "0": {"r²SCAN at the core": "3 Al + 1 As at 2.58–2.69 Å, 0.0 μB", "r²SCAN in the perfect crystal": "4 Al at 2.60–2.61 Å, 0.0 μB", "binding_eV": {"r²SCAN": 0.37, "HSE06": 0.35}}, "−1": {"r²SCAN at the core": "3 Al + 1 As at 2.58–2.71 Å, 1.0 μB, but not stable while the clean core is neutral, so the core itself may hold these carriers", "r²SCAN in the perfect crystal": "not calculated"}, "−2": {"r²SCAN at the core": "3 Al + 1 As at 2.58–2.75 Å, 0.0 μB, but not stable while the clean core is neutral, so the core itself may hold these carriers", "r²SCAN in the perfect crystal": "leaves electrons in a band"}}, "charge_levels": {"about": "Transitions between the charges that count, in eV above the perfect crystal's valence edge, so with no shallow, hydrogen-like ones. HSE06 has only the charges that r²SCAN makes stable, or nearly so, in or near its gap, at the core or in the crystal. The core's are given only within the window in which the clean core stays neutral, as judged by the clean array's bands and by opening a bond to trap two carriers.", "r²SCAN": {"crystal's_gap": 1.81, "in_the_perfect_crystal": "none found", "window": [0.69, 1.05], "at_the_core": "none found", "binding_eV_with_the_Fermi_level_at_the_window's_ends": [0.37, 0.39]}, "HSE06": {"crystal's_gap": 2.09, "in_the_perfect_crystal": "none found", "window": [0.68, 1.34], "at_the_core": "none found", "binding_eV_with_the_Fermi_level_at_the_window's_ends": [0.35, 0.38]}}, "by_place": {"about": "r²SCAN's binding at each unlike place that it relaxed, with the charge 0 there and in the perfect crystal.", "columns": ["x from the core's middle (Å)", "y", "the clean site's volume (% over the crystal's)", "nearest atoms", "binding (eV)"], "rows": [[-0.2, -0.9, 5.5, "3 Al + 1 As at 2.58–2.69 Å", 0.37], [-0.2, -0.9, 4.8, "3 Al + 1 As at 2.58–2.69 Å", 0.37], [-1.9, 2.5, 6.2, "4 Al at 2.63–2.65 Å", 0.23], [9.7, 9.1, 0.0, "4 Al at 2.60–2.61 Å", 0.0, "between the dislocations"], [1.0, -4.2, -5.0, "4 Al at 2.56–2.59 Å", -0.24]]}, "structures_in_r²SCAN": {"about": "Of the main states. Atoms are given in Å from the guest, with z along the line, and at the core y normal to {111}. The crystal's nearest neighbours are 2.46 Å apart. A Löwdin charge depends on its basis, and suits only a comparison of the two places.", "clean_core": {"period_ang": 8.03, "in_8.03_ang_of_line": {"rings_of_3_4_5_or_7_atoms": {"5": 3}, "atoms_without_their_four_usual_neighbours": {"As bonded to 3 Al and 1 As": 2}}, "shortest_and_longest_bonds_ang": {"Al–As": [2.41, 2.55], "As–As": [2.53, 2.53]}, "least_and_greatest_bond_angle_deg": [91, 125]}, "at_the_core": {"ang_from_the_core's_middle": 0.9, "side": "the extra half-plane's (compressed)", "clean_site's_Voronoi_volume_percent_over_the_crystal's": 5.5, "clean_site's_neighbours": {"Al": 3, "As": 1}, "electron's_potential_energy_at_the_clean_site_over_the_far_atoms'_eV": -0.8, "nearest_atoms": "3 Al + 1 As at 2.58–2.69 Å", "ang_off_its_site": 0.05, "host_atoms_that_moved_over_0.3_bonds": 0, "Lowdin_charge_e": 0.15, "moment_added_to_the_cell_muB": 0.0, "atoms": ["Sb 0.00 0.00 0.00", "Al 2.34 1.07 0.27", "Al -0.04 -2.56 0.63", "Al -2.23 1.07 1.00", "As -0.05 -0.01 -2.69", "As -3.47 0.17 -0.95", "As 1.18 -3.33 -1.34", "Al -2.23 1.03 -2.89", "As 3.41 0.14 -1.70", "As 1.87 3.46 -0.13", "As 3.19 0.17 2.41", "Al -0.06 -2.43 -3.21", "As -2.37 -3.20 0.88", "As -1.81 3.46 1.49", "Al 2.07 0.99 -3.59", "As 1.07 -3.10 2.73", "Al -3.50 -2.31 -1.08", "Al 3.41 -2.33 -1.52"]}, "in_the_perfect_crystal": {"nearest_atoms": "4 Al at 2.60–2.61 Å", "ang_off_its_site": 0.0, "host_atoms_that_moved_over_0.3_bonds": 0, "Lowdin_charge_e": -0.06, "moment_added_to_the_cell_muB": 0.0, "relaxation_volume_from_the_cell's_pressure_ang3": 11.8, "atoms": ["Sb 0.00 0.00 0.00", "Al -1.23 0.87 2.12", "Al -1.23 0.87 -2.12", "Al 2.46 0.87 0.00", "Al 0.00 -2.61 0.00", "As 0.00 0.00 -4.05", "As 0.00 0.00 4.05", "As 3.52 0.00 -2.03", "As 1.17 -3.32 -2.03", "As 3.52 0.00 2.03", "As 2.34 3.32 0.00", "As 1.17 -3.32 2.03", "As -2.35 -3.32 0.00", "As -1.17 3.32 -2.03", "As -3.52 0.00 2.03", "As -1.17 3.32 2.03", "As -3.52 0.00 -2.03"]}}, "run_times": ["r²SCAN relaxation of the host alone in the dipole's cell, with a search for lower electronic states, in our DFT code (576 atoms): 28 s on one H100.", "a search of a defect's sites and shapes, with the learned potential PET-MAD, 2 runs (576 atoms): 242 to 289 s each on 16 vCPUs (AMD EPYC).", "r²SCAN relaxation of the defect in the dipole's cell, with a search for lower electronic states, in our DFT code, 15 runs (576 atoms): 28 to 71 s each on one H100.", "relaxations with a learned potential, and not DFT, 7 runs (576 atoms): 4 to 12 s each on one shared H100.", "r²SCAN relaxation of the host after the guest has left, in the dipole's cell, with a search for lower electronic states, in our DFT code, 2 runs (576 atoms): 39 to 43 s each on one H100.", "HSE06 single point of the defect in the dipole's cell, with a search for lower electronic states, in our DFT code, 3 runs (576 atoms): 48 to 51 s each on one H100.", "HSE06 single point of the host alone in the dipole's cell, with a search for lower electronic states, in our DFT code (576 atoms): 48 s on one H100.", "r²SCAN relaxation of carriers that the clean core traps, in the dipole's cell, with a search for lower electronic states, in our DFT code, 2 runs (576 atoms): 32 to 42 s each on one H100.", "HSE06 single point of carriers that the clean core traps, in the dipole's cell, with a search for lower electronic states, in our DFT code (576 atoms): 60 s on one H100.", "dielectric-dependent r²SCAN hybrid single point of the defect in the dipole's cell, with a search for lower electronic states, in our DFT code (576 atoms): 70 s on one H100.", "dielectric-dependent r²SCAN hybrid single point of the host alone in the dipole's cell, with a search for lower electronic states, in our DFT code (576 atoms): 67 s on one H100.", "r²SCAN relaxation of the host alone in the perfect supercell, with a search for lower electronic states, in our DFT code (576 atoms): 24 s on one H100.", "r²SCAN relaxation of the defect in the perfect supercell, with a search for lower electronic states, in our DFT code, 3 runs (576 atoms): 27 to 36 s each on one H100.", "HSE06 single point of the defect in the perfect supercell, with a search for lower electronic states, in our DFT code (576 atoms): 49 s on one H100.", "HSE06 single point of the host alone in the perfect supercell, with a search for lower electronic states, in our DFT code (576 atoms): 50 s on one H100.", "dielectric-dependent r²SCAN hybrid single point of the defect in the perfect supercell, with a search for lower electronic states, in our DFT code (576 atoms): 71 s on one H100.", "dielectric-dependent r²SCAN hybrid single point of the host alone in the perfect supercell, with a search for lower electronic states, in our DFT code (576 atoms): 72 s on one H100."]}